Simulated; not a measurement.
{"formula": "Fr2YbI4", "space_group": "I4/mmm", "property": "refractive index and optical absorption", "method": {"name": "r²SCAN with spin–orbit coupling, by independent particles, with the shift that would give HSE06's gap without the coupling, and without excitons, local fields or phonons", "program": "dft", "known_error": "We have no test on compounds of ytterbium, and in our tests on 54 other crystals with direct gaps over 1.2 eV, it missed the refractive index measured below the gap by 3% on average."}, "notes": ["Each transition is smeared by 0.1 eV, which limits how well an onset is placed.", "HSE06 puts ytterbium's filled 4f levels too high, so a gap that starts from them is too narrow, and far too narrow with the coupling.", "The remaining notes are on the crystal's structure and ground state.", "Nearly all the compounds of Fr from which the hull is built are copies of like elements' compounds, so a missing competing phase is likelier than usual.", "r²SCAN binds trivalent Yb too weakly, by about 0.6 eV for each Yb atom beyond its usual error, and divalent YbCl₂ by 0.4, in our tests against measurement.", "r²SCAN puts ytterbium's filled 4f states too high, so the real gap may be much wider than r²SCAN's.", "The ground state's two gaps alone don't show whether spin–orbit coupling has inverted the bands.", "With spin–orbit coupling a gap in r²SCAN+rVV10 is usually too narrow, unless the bands are inverted, so it needn't be nearer the real one than the gap without."], "caution": "Some of these results are doubtful; see the notes after them.", "values": {"refractive_index_at_long_wavelengths": 1.78, "electronic_permittivity": 3.17, "refractive_index_at_589_nm": 1.85, "refractive_index_at_589_nm_by_polarisation": {"across c": 1.87, "along c": 1.81}, "birefringence_at_long_wavelengths": 0.025, "birefringence_at_589_nm": 0.058, "abbe_number": null, "onset_of_direct_absorption_at_1_per_μm_eV": 2.5, "onset_above_band_gap_eV": 0.0, "onset_of_direct_absorption_at_10_per_μm_eV": 6.63, "direct_absorption_at_589_nm_per_μm": 0, "efficiency_of_an_ideal_solar_cell_0.5_μm_thick_by_direct_absorption_percent": 11.6}, "structure": {"cell": {"a": 6.05, "c": 19.329}, "sites": [["Fr", "4e", 0, 0, 0.3598], ["Yb", "2a", 0, 0, 0], ["I", "4c", 0, 0.5, 0], ["I", "4e", 0, 0, 0.1608]], "relaxed_in": "r²SCAN+rVV10", "starting_structure": "a guess, made by putting other elements into another crystal's structure, with its cell estimated from like compounds, by learned potentials and a fit to DFT's volumes"}, "ground_state": {"method": "r²SCAN+rVV10", "program": "dft", "energy_above_hull_meV_per_atom": 12, "magnetic_order": "none"}, "notes_on_the_results": {"notes": ["The shift to HSE06's gap, of 1.98 eV, is probably set by d or f levels. It would then be false for the other transitions, and this spectrum far from the real one.", "Every transition is moved up by 1.98 eV, which without the coupling would make the least direct gap 3.04 eV, as in HSE06. The coupling narrows r²SCAN's least direct gap by 0.54 eV, to 0.52 eV, which the shift makes 2.50 eV. It narrows r²SCAN's band gap by 0.54 eV, and the same change turns the 3.04 eV in HSE06 into 2.50 eV.", "Some polarisation reaches 1 per μm at 2.50 eV, and at 3.07 eV all of them do, a spread of 0.57 eV. By axis, it is first reached at 2.50 eV across c and 3.07 eV along c.", "Up to 10 eV, the mean ε₂, smoothed by 0.1 eV, has peaks of 0.39 at 2.7 eV, 0.70 at 3.4 eV, 0.46 at 4.7 eV and 4.8 at 9.6 eV.", "The mean index rises by 0.1143 from 656 to 486 nm, for an Abbe number of 7.4, which doesn't count, since the crystal absorbs at or near those wavelengths.", "Sunlight (AM1.5G) offers 6.2 mA/cm² above the band gap of 2.50 eV, of which a film 500 nm thick on a mirror, with no reflection at its front, absorbs 5.7. With only the radiative loss of a perfect absorber with that gap, a film's efficiency would be 11.6%. That is as uncertain as the absorption near the edge.", "Without the coupling, by the same functional and shift, absorption would reach 1 per μm at 3.05 eV, which is 0.01 eV above its band gap of 3.04 eV; the spread between polarisations would be 0.53 eV; the index at 589 nm would be 1.81; the Abbe number would be 20.4; a film's efficiency would be 3.8%.", "The shift exceeds the unshifted direct gap with the coupling, so the strength of the absorption near the edge is uncertain. r²SCAN misplaces the f levels of Yb, so the transitions from or to them are unreliable."]}, "run_times": {"this_property": ["r²SCAN single point, 2 runs (7 atoms): 34 s (147 k-points) and 35 s (32 k-points) on 4 vCPUs (Intel Xeon).", "r²SCAN single point with band energies, 2 runs (7 atoms, 32 k-points): 36 s (bands at 3 k-points) and 74 s (bands at 39 k-points) on 4 vCPUs (Intel Xeon).", "HSE06 single point with band energies (7 atoms, 75 k-points, bands at 4 k-points): 4.4 min on 32 vCPUs (Intel Xeon).", "r²SCAN+SOC single point with band energies (7 atoms, 32 k-points, with a search for the band edges over many further k-points): 2.5 min on 16 vCPUs (Intel Xeon).", "r²SCAN+SOC single point with independent-particle optics (7 atoms, 147 k-points, 3,969-point k-mesh for the optics, 126 empty bands): 59 min on 32 vCPUs (Intel Xeon).", "r²SCAN single point with independent-particle optics (7 atoms, 147 k-points, 3,969-point k-mesh for the optics, 63 empty bands): 4.1 min on 16 vCPUs (Intel Xeon).", "r²SCAN single point with independent-particle optics (7 atoms, 75 k-points, 63 empty bands, k·p interpolation between the k-points): 5.9 min on 4 vCPUs (Intel Xeon).", "Together these used 36 vCPU-hours."]}}